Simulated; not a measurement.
{"formula": "KLi6BiO6", "space_group": "R-3m", "property": "dielectric response", "method": {"name": "r²SCAN perturbation theory, at 0 K", "program": "dft", "known_error": "In our tests of r²SCAN on salts of Pb or Bi, without spin–orbit coupling, the static permittivity was typically 17% from the measured one and up to 68% (12 crystals), and no electronic permittivity under 10 was compared with a measurement."}, "notes": ["The indices and the reflectance, at normal incidence, hold well below the gap and above the vibrations, and the polarisability is by Clausius and Mossotti's relation. A single permittivity is a mean over directions, and the single index and the reflectance follow from the mean electronic permittivity. The principal indices are listed lowest first, and the birefringence is their spread.", "Tensors have x along a and y in the plane of a and b, and a Born tensor is that of the atom at its site's listed position, with a row for each direction of the field.", "The listed frequencies are harmonic, at Γ and transverse, with each degenerate set given once. Stability away from Γ wasn't calculated.", "The remaining notes are on the crystal's structure and ground state.", "The gap in r²SCAN is typically 20 to 30% too narrow, by our tests."], "values": {"static_permittivity": 9.49, "electronic_permittivity": 3.42, "ionic_permittivity": 6.08, "refractive_index": 1.85, "principal_refractive_indices": [1.843, 1.851, 1.851], "birefringence": 0.008, "reflectance_below_the_gap": 0.089, "electronic_polarisability_Å3_per_formula_unit": 15.8, "static_permittivity_tensor": [[9.46, 0, 0], [0, 9.46, 0], [0, 0, 9.56]], "electronic_permittivity_tensor": [[3.43, 0, 0], [0, 3.43, 0], [0, 0, 3.4]], "born_charges_e": [{"site": "K", "mean": 1.27, "tensor": [[1.26, 0, 0], [0, 1.26, 0], [0, 0, 1.3]]}, {"site": "Li", "mean": 0.98, "tensor": [[1.16, 0, 0], [0, 0.78, 0.29], [0, 0.1, 0.99]]}, {"site": "Bi", "mean": 4.07, "tensor": [[4.16, 0, 0], [0, 4.16, 0], [0, 0, 3.88]]}, {"site": "O", "mean": -1.87, "tensor": [[-1.99, 0.2, -0.4], [0.2, -1.76, 0.23], [-0.43, 0.25, -1.85]]}], "infrared_active_frequencies_cm-1": [91, 105, 216, 287, 324, 373, 377, 468, 498, 500, 529, 572], "permittivity_that_each_adds": [0.85, 1.31, 0.14, 0.89, 0.06, 0.11, 0.06, 0.27, 0.7, 1.68, 0.0, 0.01], "other_optical_frequencies_cm-1": [155, 244, 319, 367, 371, 396, 409, 446, 466, 502, 537, 541, 583, 595], "highest_polar_longitudinal_frequency_cm-1": 679}, "structure": {"cell": {"a": 8.399, "c": 7.287}, "sites": [["K", "3a", 0, 0, 0], ["Li", "18g", 0.3448, 0, 0.5], ["Bi", "3b", 0, 0, 0.5], ["O", "18h", 0.1237, 0.8763, 0.6557]], "relaxed_in": "r²SCAN", "starting_structure": "a measured one from the Crystallography Open Database"}, "ground_state": {"method": "r²SCAN", "program": "dft", "energy_above_hull_meV_per_atom": 0, "magnetic_order": "none"}, "notes_on_the_results": {"notes": ["Of the 6.08 that the ions add to the mean permittivity, 1.68 comes from the vibration at 500 cm⁻¹ (kinetic energy 58% Li and 42% O), 1.31 from that at 105 cm⁻¹ (84% K and 11% Bi) and 0.89 from that at 287 cm⁻¹ (50% O, 31% Bi and 17% Li). The lowest vibration that adds 0.1 or more is at 91 cm⁻¹ (87% K), and adds 0.85. The polar vibrations' mean frequency, weighted by what each adds and taken over inverse squares, is 157 cm⁻¹.", "The lowest optical vibration's kinetic energy is 87% K, and the highest one's 93% O.", "The structure's symmetry forbids piezoelectricity."]}, "run_times": {"this_property": ["r²SCAN DFPT Γ-point phonons, permittivity and Born charges with their ground state (14 atoms, 100 k-points, further k-points of its own for the field's response): 21 s on 16 vCPUs (AMD EPYC)."]}}